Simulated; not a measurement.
{"reaction": "[B(OH)₃] + H₄SiO₄ ⇌ [B(H₃SiO₄)(OH)₂] + H₂O", "what": "Exchange of hydroxide, oxide or water for H₄SiO₄, to give B(III) with 1 × silicate, at a net charge of 0", "ligand": {"name": "silicate", "as_a_neutral_molecule": "H₄SiO₄", "SMILES_without_its_movable_protons,_and_with_its_donors_numbered": "[O-:1][Si]([O-:2])([O-:3])[O-:4]"}, "about": "An equilibrium in water at 25 °C and infinite dilution, of the sort that decides what wet etches, cleans and polishes dissolve and keep in solution. A complex here has one central atom, and is given in its lowest form found, with whatever number of bound waters that has. Ions and ligands are crossed to fill series, so many of these species would really precipitate, polymerise or react further, or form too slowly to be seen, and none of that is considered.", "series": ["Exchange of hydroxide, oxide or water for H₄SiO₄, to give M(III) with 1 × silicate, at a net charge of 0", "Exchange of hydroxide, oxide or water for L, with a charge of 0, to give B(III) with 1 × L, at a net charge of 0", "Exchange of hydroxide, oxide or water for H₄SiO₄, to give B(III) with n × silicate, at a net charge of 0", "Exchange of hydroxide, oxide or water for H₄SiO₄, to give B(III) with 1 × silicate, at a net charge of q"], "method": {"solvent": "There are two models of the water, both inside a continuum. The fuller one gives each solute 12 explicit outer waters, beyond any that are bound to its centre. The other has no outer waters. The continuum has no hydrogen bonds, and hydrates small or highly charged ions too weakly, so without outer waters a reaction that neutralises charge is often too favourable by many powers of ten.", "structures": "The learned potential OrbMol-v2, with a cheap continuum and corrections from DFT, searched the number of bound waters, the donors, the protons' places, the shape and the conformation. The lowest forms were then relaxed in B3LYP-D4 by PySCF, in C-PCM water with SMD's radii, with def2-SVP on H to F, def2-TZVP on heavier atoms (less the main groups' f functions), and diffuse functions on N, chalcogens and halogens. They were ranked by their free energy in ωB97M-V, the main method, less 8 kJ/mol for each bound water, which is our estimate of its gain from outer waters. The lowest was given outer waters, as were any close second and any likely form with one or two more bound waters, which may last only among outer ones. The lowest of those was then taken, by that method and the potential's vibrations, or by DFT's own where those were in doubt. It's used in every method. The model with no outer waters uses the form from which that cluster was begun, which needn't be its own lowest. Except under its clusters, a species is described below as it is with no outer waters.", "outer_waters": "The learned potential searched about 250 arrangements of the outer waters on that form, and B3LYP-D4 relaxed the whole of the likeliest cluster in which the solute keeps its protons and ligands. Its vibrations are from one-sided differences of DFT's forces, less the potential's estimate of their anharmonic error. A solute X has the chemical potential of X(H₂O)₁₂, less that of (H₂O)₁₂ at a twelfth of the liquid's concentration. One minimum so stands for the liquid's many arrangements. Bound waters may come off as it relaxes, which leaves more than 12 outer ones, and those further ones are subtracted at water's own chemical potential. The solute's conformation isn't searched again among the waters, so it may keep an inner hydrogen bond that they would really open. A free ligand, or an ion with only water's ligands, usually has the mean of two or three independent searches. Any CCSD(T) value with outer waters is ωB97M-V's, plus what CCSD(T) changes in the reaction without them, in which each proton is for this counted as H₃O⁺ less H₂O. There is none if a species has another form among the waters.", "free_energies": "All methods share the terms for nuclear motion: a rigid rotor with B3LYP-D4's unscaled harmonic vibrations, from differences of its forces, with Grimme's free-rotor entropy for modes under about 100 cm⁻¹. Small imaginary wavenumbers, which waters' nearly free turns often give, count as real. The terms include the spin's multiplicity and the symmetry number, which for a complex and its clusters is that of its donors on the nearest ideal polyhedron, halved if it's chiral and its ligand isn't. A linear complex has the whole molecule's, if that is larger. Other forms, conformers and orbital degeneracy aren't counted. Solutes are at 1 mol/L, and water is the pure liquid.", "energies": "Final energies are single points by PySCF, in the def2-TZVPD basis with density fitting, in SMD's continuum of water at 25 °C, with SMD18's radii for Br and I and at least 2 Å for each metal. Elements past Kr have def2's scalar-relativistic core potentials, and there is no other relativity, no spin–orbit coupling and no counterpoise correction. The second continuum is C-PCM, with 1.2 times the van der Waals radii (1.32 Å for H, and at least 2.4 Å for metals) and no surface tensions. The values in a vacuum are on the same structures. There most ions with two or more negative charges don't bind their last electrons, which only the basis holds in. CCSD(T) is a composite estimate of its basis limit in a vacuum, with ωB97M-V's solvation energy added: Hartree–Fock in quadruple zeta, MP2's correlation extrapolated from triple and quadruple zeta (both by PySCF), and Psi4's DLPNO-CCSD(T) less its local MP2 in triple zeta, with its normal cut-offs, but for a tight one on pairs and looser ones on triples. The bases are jun-cc-pV(n+d)Z for H, B to F and Al to Cl, cc-pwCVnZ for the d block, and aug-cc-pwCVnZ less its highest diffuse shell for the heavier p block, with core potentials from Cu on. The d block's outer cores and the heavier p block's d shells are correlated, and other cores are frozen. On 14 small reactions of ours, the local approximation was 0.014 eV (0.6% of their mean size) from canonical CCSD(T) on average, and at most 0.04 eV (3%), and bound every complex a little too weakly.", "water": "With outer waters, a water molecule's chemical potential is the step from (H₂O)₁₂ to (H₂O)₁₃, by the means of about 16 searches of each. Without them, it's that of one molecule in the continuum, at 55.34 mol/L.", "properties": "Charges, spins and Wiberg's bond orders are of ωB97M-V's orbitals in SMD, in intrinsic atomic orbitals that are built on the free atoms' Hartree–Fock orbitals. The frontier levels are that calculation's too, where the lowest empty one is often a diffuse state, and the dipole is about the centre of mass.", "tests": "Of 464 species that were searched again with twice the starts, 13 came out over 14 kJ/mol lower with outer waters, which is 2.5 powers of ten in a constant, and 13 as much higher. The largest fall was 25 kJ/mol. Of 925 searches of outer waters on ions that had several, 1 ended over 25 kJ/mol above their middle one, or the lower of two. Such a stray is left out, but wouldn't be noticed in a complex with a ligand, which nearly always has only one. In 189 reactions with no outer waters, ωB97M-V/def2-QZVPPD was 2.9 kJ/mol from the main method on average (4.2% of their free energies' mean size). In 189 reactions with no outer waters, ωB97M-V by Psi4 was 0.9 kJ/mol from the main method on average (1.3% of their free energies' mean size).", "runs": "The runs below include those on rival forms, whose warnings needn't apply to the forms that are used."}, "results": [{"model": "with 12 outer waters", "equation": "[B(OH)₃] + H₄SiO₄ ⇌ [B(H₃SiO₄)(OH)₂] + H₂O", "known_error": "We found too few measured constants of this sort to check it. As a rough guide, this is the check of our binding constants. Against 553 binding constants that were measured, or follow from measured constants, ωB97M-V's values with 12 outer waters were 2.5 powers of ten off on average (50% of their mean size), with a mean error of +1.8.", "scatter": "Independent searches of one solute's outer waters scatter by about 6 kJ/mol, which here is a standard deviation of about 1.3 in the value.", "log₁₀ K of exchange": {"ωB97M-V": 0.3, "PBE0-D3(BJ)": 0.0, "r²SCAN-D4": 0.0, "CCSD(T)": 0.5}, "agreement": "The 4 methods agree in sign, and span 0.5. They share the structures and the model of the water, whose errors aren't in that spread."}, {"model": "with no outer waters", "equation": "[B(OH)₃] + H₄SiO₄ ⇌ [B(H₃SiO₄)(OH)₂] + H₂O", "known_error": "We found too few measured constants of this sort to check it. As a rough guide, this is the check of our binding constants. Against 553 binding constants that were measured, or follow from measured constants, ωB97M-V's values with no outer waters were 9.3 powers of ten off on average (185% of their mean size), with a mean error of +9.3.", "log₁₀ K of exchange": {"ωB97M-V": -1.6, "PBE0-D3(BJ)": -1.7, "r²SCAN-D4": -1.6, "LC-ωPBE-D3(BJ)": -1.6, "CCSD(T)": -1.4}, "agreement": "The 5 methods agree in sign, and span 0.3, or 19% of ωB97M-V's value. They share the structures and the model of the water, whose errors aren't in that spread.", "in_another_continuum": {"ωB97M-V in C-PCM": -1.4}}], "free_energy's_parts_kJ_per_mol": {"ωB97M-V energy in a vacuum": 0.0, "ωB97M-V SMD solvation": -5.0, "B3LYP-D4 nuclear motion, with spin and symmetry": 13.9, "total with no outer waters": 8.9, "ωB97M-V change to the model with outer waters": -10.8, "total with 12 outer waters": -1.9}, "species": [{"species": "[B(OH)₃]", "spin": "singlet", "coordination_number": 3, "shape": "trigonal planar", "bonds_to_the_centre": [{"donor": "OH", "B3LYP-D4_lengths_Å": [1.371, 1.371, 1.371], "ωB97M-V_bond_orders": [0.99, 0.99, 0.99]}], "ωB97M-V_charges_e": {"B": 1.02, "OH, on average": -0.34}, "most_positive_proton": {"on": "O", "ωB97M-V_charge_e": 0.425, "B3LYP-D4_bond_length_Å": 0.969}, "ωB97M-V_levels_eV": {"highest filled": -11.843, "lowest empty": 0.612}, "ωB97M-V_dipole_D": 0.02, "ωB97M-V_SMD_solvation_energy_kJ_per_mol": -45.9, "CCSD_T1_diagnostic": 0.0114, "B3LYP-D4_zero_point_energy_kJ_per_mol": 124.5, "B3LYP-D4_symmetric_stretch_of_the_bonds_to_the_centre_cm⁻¹": 874, "symmetry_number": 6, "searched": {"relaxations by the learned potential": 264, "constitutions ranked by DFT": 4, "forms that DFT began to relax": 2}, "its_clusters_with_outer_waters": [{"hydrogen_bonds_given_to_the_outer_waters": 3, "hydrogen_bonds_taken_from_them": 3, "ωB97M-V_charge_on_them_e": 0.08, "B3LYP-D4_bonds_to_the_centre_Å": {"OH": [1.368, 1.369, 1.375]}, "ωB97M-V_chemical_potential_less_that_with_no_outer_waters_kJ_per_mol": 17.7}, {"hydrogen_bonds_given_to_the_outer_waters": 3, "hydrogen_bonds_taken_from_them": 3, "ωB97M-V_charge_on_them_e": 0.08, "B3LYP-D4_bonds_to_the_centre_Å": {"OH": [1.372, 1.372, 1.373]}, "ωB97M-V_chemical_potential_less_that_with_no_outer_waters_kJ_per_mol": 13.8}, {"hydrogen_bonds_given_to_the_outer_waters": 3, "hydrogen_bonds_taken_from_them": 3, "ωB97M-V_charge_on_them_e": 0.09, "B3LYP-D4_bonds_to_the_centre_Å": {"OH": [1.368, 1.373, 1.374]}, "ωB97M-V_chemical_potential_less_that_with_no_outer_waters_kJ_per_mol": 15.5}]}, {"species": "H₄SiO₄", "spin": "singlet", "the_ligands'_movable_protons_are_on": {"O": 4}, "most_positive_proton": {"on": "O", "ωB97M-V_charge_e": 0.428, "B3LYP-D4_bond_length_Å": 0.969}, "ωB97M-V_most_negative_donor's_charge_e": -0.92, "ωB97M-V_levels_eV": {"highest filled": -11.719, "lowest empty": 0.585}, "ωB97M-V_dipole_D": 0.04, "ωB97M-V_SMD_solvation_energy_kJ_per_mol": -61.8, "CCSD_T1_diagnostic": 0.011, "B3LYP-D4_zero_point_energy_kJ_per_mol": 146.7, "symmetry_number": 2, "searched": {"relaxations by the learned potential": 176, "constitutions ranked by DFT": 1, "forms that DFT began to relax": 5}, "its_clusters_with_outer_waters": [{"hydrogen_bonds_given_to_the_outer_waters": 4, "hydrogen_bonds_taken_from_them": 5, "ωB97M-V_charge_on_them_e": 0.13, "ωB97M-V_chemical_potential_less_that_with_no_outer_waters_kJ_per_mol": 3.9}, {"hydrogen_bonds_given_to_the_outer_waters": 4, "hydrogen_bonds_taken_from_them": 5, "ωB97M-V_charge_on_them_e": 0.13, "ωB97M-V_chemical_potential_less_that_with_no_outer_waters_kJ_per_mol": 3.7}, {"hydrogen_bonds_given_to_the_outer_waters": 4, "hydrogen_bonds_taken_from_them": 5, "ωB97M-V_charge_on_them_e": 0.12, "ωB97M-V_chemical_potential_less_that_with_no_outer_waters_kJ_per_mol": 6.5}]}, {"species": "[B(H₃SiO₄)(OH)₂]", "spin": "singlet", "coordination_number": 3, "shape": "trigonal planar", "bonds_to_the_centre": [{"donor": "O of H₃SiO₄", "B3LYP-D4_lengths_Å": [1.374], "ωB97M-V_bond_orders": [0.94]}, {"donor": "OH", "B3LYP-D4_lengths_Å": [1.367, 1.369], "ωB97M-V_bond_orders": [1.01, 1.0]}], "ωB97M-V_charges_e": {"B": 0.99, "H₃SiO₄": -0.36, "OH, on average": -0.32}, "the_ligands'_movable_protons_are_on": {"O": 3}, "most_positive_proton": {"on": "O", "ωB97M-V_charge_e": 0.428, "B3LYP-D4_bond_length_Å": 0.969}, "ωB97M-V_levels_eV": {"highest filled": -11.567, "lowest empty": 0.49}, "ωB97M-V_dipole_D": 1.95, "ωB97M-V_SMD_solvation_energy_kJ_per_mol": -81.9, "CCSD_T1_diagnostic": 0.0115, "B3LYP-D4_zero_point_energy_kJ_per_mol": 213.3, "symmetry_number": 2, "searched": {"relaxations by the learned potential": 220, "constitutions ranked by DFT": 8, "forms that DFT began to relax": 8}, "B3LYP-D4_harmonic_wavenumbers_cm⁻¹": "32 70 78 154 244 282 292 304 319 348 376 417 420 472 511 657 692 775 791 830 862 930 957 971 1005 1074 1376 1381 3802 3804 3805 3812 3814", "B3LYP-D4_atoms_Å": "B 0.000 0.000 0.000; O -0.444 -1.092 -0.707; Si -1.882 -1.844 -0.897; O -2.198 -2.521 0.558; O -3.064 -0.845 -1.414; O -1.772 -2.923 -2.113; O -0.899 0.728 0.731; O 1.319 0.359 -0.031; H 1.860 -0.224 -0.584; H -0.506 1.484 1.194; H -3.361 -0.132 -0.829; H -1.131 -3.646 -2.044; H -3.016 -3.029 0.672", "its_clusters_with_outer_waters": [{"hydrogen_bonds_given_to_the_outer_waters": 5, "hydrogen_bonds_taken_from_them": 5, "ωB97M-V_charge_on_them_e": 0.19, "B3LYP-D4_bonds_to_the_centre_Å": {"O of H₃SiO₄": [1.375], "OH": [1.367, 1.37]}, "ωB97M-V_chemical_potential_less_that_with_no_outer_waters_kJ_per_mol": 0.6}], "the_first_cluster's_B3LYP-D4_atoms_Å": "B 0.000 0.000 0.000; O -0.823 -1.044 -0.349; Si -2.328 -1.599 -0.048; O -2.515 -1.517 1.581; O -3.473 -0.759 -0.840; O -2.450 -3.132 -0.590; O -0.543 1.213 0.322; O 1.357 -0.190 -0.005; H 1.591 -1.151 -0.006; H 0.043 1.818 0.839; H -3.521 0.208 -0.609; H -1.677 -3.724 -0.359; H -3.253 -2.060 2.013; O -3.279 1.815 0.007; H -3.499 1.653 0.953; H -2.298 1.786 0.014; O -1.136 1.710 3.885; H -1.064 2.108 4.766; H -0.433 2.135 3.336; O 0.844 2.593 2.205; H 1.620 1.986 2.332; H 1.202 3.493 2.170; O 1.851 -1.801 3.102; H 2.142 -2.349 3.846; H 0.911 -1.535 3.310; O -0.660 -1.036 3.584; H -1.270 -1.248 2.843; H -0.785 -0.074 3.741; O -0.313 -4.542 0.149; H -0.020 -5.211 -0.489; H 0.466 -3.946 0.277; O -3.496 0.898 2.633; H -2.759 1.297 3.149; H -3.106 0.070 2.277; O -5.780 -0.500 3.390; H -5.022 0.099 3.192; H -6.502 -0.186 2.824; O 2.796 0.705 2.213; H 2.580 -0.098 2.735; H 2.440 0.468 1.329; O -4.473 -2.840 2.674; H -5.085 -2.091 2.868; H -4.830 -3.316 1.889; O -4.890 -4.251 0.310; H -5.586 -3.964 -0.301; H -4.053 -3.935 -0.096; O 1.820 -2.814 0.567; H 2.676 -3.220 0.361; H 1.874 -2.552 1.524"}], "run_times": ["a search by a learned potential (OrbMol-v2, with a cheap continuum), with single points by B3LYP-D4 in C-PCM water in PySCF, 3 runs (3 to 9 atoms): 18 to 67 s each on 8 vCPUs (AMD EPYC).", "relaxation of the likeliest forms by B3LYP-D4 in C-PCM water, in PySCF, 3 runs (3 to 9 atoms): 17 to 154 s each on 4 vCPUs (AMD EPYC).", "a search by a learned potential (OrbMol-v2, with a cheap continuum), with single points and forces by B3LYP-D4 in C-PCM water in PySCF (10 atoms): 71 s on 8 vCPUs (AMD EPYC).", "vibrations by B3LYP-D4 in C-PCM water, in PySCF, 3 runs (3 to 9 atoms): 5 to 172 s each on 4 vCPUs (AMD EPYC).", "def2-TZVPD single points in PySCF, in four functionals in SMD water, and in ωB97M-V also in C-PCM and a vacuum, 11 runs (3 to 13 atoms): 11 to 197 s each on 4 vCPUs (AMD EPYC).", "a search for forms with more bound waters by a learned potential (OrbMol-v2, with a cheap continuum), with single points by B3LYP-D4 in C-PCM water in PySCF, 2 runs (10 to 16 atoms): 23 to 34 s each on 8 vCPUs (AMD EPYC).", "a search of outer waters by a learned potential (OrbMol-v2, with a cheap continuum), 7 runs (43 to 49 atoms): 538 to 978 s each on 32 vCPUs (AMD EPYC).", "relaxation with outer waters by B3LYP-D4 in C-PCM water, in PySCF, 7 runs (43 to 49 atoms): 279 to 445 s each on 16 vCPUs (AMD EPYC).", "vibrations with outer waters by B3LYP-D4 in C-PCM water, in PySCF, 8 runs (43 to 49 atoms): 958 to 1,765 s each on 32 vCPUs (AMD EPYC, Intel Xeon).", "def2-TZVPD single points in PySCF, in three functionals in SMD water, 3 runs (43 atoms): 969 to 1,005 s each on 8 vCPUs (AMD EPYC, Intel Xeon).", "def2-TZVPD single points in PySCF, in three functionals in SMD water, 4 runs (45 to 49 atoms): 561 to 746 s each on 16 vCPUs (AMD EPYC, Intel Xeon).", "a search by a learned potential (OrbMol-v2, with a cheap continuum), with single points and forces by B3LYP-D4 in C-PCM water in PySCF (16 atoms): 198 s on 16 vCPUs (AMD EPYC).", "relaxation of the likeliest forms by B3LYP-D4 in C-PCM water, in PySCF (16 atoms): 260 s on 8 vCPUs (AMD EPYC).", "vibrations by B3LYP-D4 in C-PCM water, in PySCF (13 atoms): 69 s on 16 vCPUs (AMD EPYC)."]}